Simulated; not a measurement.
{"formula": "TlGdCu2F8", "space_group": "I422", "property": "electric field gradients and quadrupole couplings", "method": {"name": "r²SCAN+U (U = 3 eV on Cu)", "program": "dft", "known_error": "In our tests on 74 crystals, none a known magnet or with a U, 83 quadrupole couplings lay typically 10% from the measured ones, but small ones can be far off, and in four salts with nearly degenerate d orbitals Fe's Mössbauer splittings were mostly 1.6 to 3 times too large."}, "notes": ["The gradients are for atoms at rest. Vzz is the tensor's principal value of largest size. A coupling is the size of eQVzz/h, for the isotope's tabulated quadrupole moment Q (Stone, IAEA, INDC(NDS)-0833, 2021).", "Spin–orbit coupling is left out, which can move the gradients at and beside Tl and Gd. In our tests it moved some heavy elements' by next to nothing, and Bi's in Bi₂Se₃ by over half.", "The gradient at Gd is less sure than the known error says: in our tests on three metals, Gd's was 0.4 to 1.6 times the measured one.", "We haven't compared a gradient at Tl with measurement, so the known error doesn't cover it.", "The gradients are those of the magnetic state, whose order, uneven filling of the orbitals or slight distortion can give a site a gradient or an asymmetry that the structure's symmetry forbids. Where it makes a site's atoms differ, the largest is given. An NQR line leaves out the hyperfine field of that order, which would split it.", "The remaining notes are on the crystal's structure and ground state.", "In our tests on five chlorides and bromides, the gap in r²SCAN with a U was up to 1.5 eV too narrow. We have tested no fluoride, whose gap may be several eV too narrow.", "r²SCAN+U can choose the wrong magnetic order, or give one to a crystal that really has none.", "Where Cu is beyond divalent, the gap and the moments can be false: r²SCAN with a U gave both to LaCuO₃, whose films are paramagnetic metals (Wang et al., arXiv:2504.07369, 2025)."], "caution": "The crystal's structure or ground state is in some doubt; see the notes after the results.", "values": {"sites": {"Tl": {"Vzz_1e21_V_per_m2": 7.73, "asymmetry": 0.0}, "Gd": {"Vzz_1e21_V_per_m2": 6.23, "asymmetry": 0.0, "isotope": "155Gd", "quadrupole_coupling_size_MHz": 191, "highest_NQR_line_MHz": 95.7}, "Cu": {"Vzz_1e21_V_per_m2": -16.2, "asymmetry": 0.06, "Vzz_axis": "at right angles to c", "isotope": "63Cu", "quadrupole_coupling_size_MHz": 86.4, "highest_NQR_line_MHz": 43.2}, "F": {"Vzz_1e21_V_per_m2": 9.21, "asymmetry": 0.36}}}, "structure": {"cell": {"a": 5.848, "c": 10.307}, "sites": [["Tl", "2a", 0, 0, 0], ["Gd", "2b", 0, 0, 0.5], ["Cu", "4d", 0, 0.5, 0.25], ["F", "16k", 0.1307, 0.3033, 0.6247]], "relaxed_in": "r²SCAN+U (U = 3 eV on Cu)", "starting_structure": "a calculated one, made by putting other elements into a structure from the Materials Project or the Crystallography Open Database and relaxing it with the learned potential PET-OMat"}, "ground_state": {"method": "r²SCAN+U", "program": "dft", "energy_above_hull_meV_per_atom": 40, "magnetic_order": "ferromagnetic", "kind_of_order_is_decided_in_this_method": false}, "notes_on_the_results": {"notes": ["Among the atoms of Cu, Vzz lies along 2 different directions.", "By Löwdin's projections, Cu's d orbitals hold 9.16 electrons, and dxy + dx²−y² − (dxz + dyz)/2 − dz² is −0.75, with z along the axis of Vzz. These counts move charge from anions to cations, so they compare only between sites with like neighbours, and to about 0.03 electron. A positive imbalance makes Vzz more positive, but uneven p orbitals, which aren't counted, often outweigh it.", "The remaining notes are on the crystal's structure and ground state.", "The magnetic order is undecided, since the lowest states are too close to rank with confidence.", "The gap depends on the order: in r²SCAN+U and on the same k-points, another state, with opposed spins and no net moment, has a gap that is 0.07 eV wider.", "The electrons with a U may settle in several states, and this is the lowest that a search found in this cell."]}, "run_times": {"this_property": ["r²SCAN+U single point with electric field gradients (12 atoms, 256 k-points, spin-polarised): 2.7 min on 4 vCPUs (Intel Xeon).", "r²SCAN+U single point (12 atoms, 256 k-points, spin-polarised): 4.8 min on 4 vCPUs (Intel Xeon).", "Together these used 30 vCPU-minutes."]}}